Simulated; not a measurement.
{"material": "Al0.67Sc0.33N with Y on 16.7% of the cation sites, as a (0001) film at -3% biaxial strain", "series": ["Wurtzites with 8 Y on cation sites, in a cell of 48 formula units, as a film at -3% strain: the host changes", "Al0.67Sc0.33N with 8 X on cation sites, in a cell of 48 formula units, as a film at -3% strain: the element X changes", "Al0.67Sc0.33N with n Y on cation sites, in a cell of 48 formula units, as a film at -3% strain: the number n changes", "Al0.67Sc0.33N with 8 Y on cation sites, in a cell of 48 formula units, as a film: the strain changes"], "method": "Plane-wave PAW DFT in our DFT code, with static nuclei, in a neutral periodic cell of 48 formula units, Al24Sc16Y8N48. Structures were searched with the learned potential PET-MAD, which also proposed the steps, and relaxed on r²SCAN+rVV10's forces at the k-point (¼, ¼, ¼). Values in r²SCAN, PBEsol and LDA are each relaxed again in that functional, on its own lattice, and HSE06's are single points on the r²SCAN+rVV10 structures. Energies, gaps and charges are taken on four k-points that include Γ, after a search for lower electronic states, which also tries spin in the main method, and in the others if the gap is narrow. A gap is between the last filled and the first empty level there, a defect's included. The smooth cutoff is centred at 570 eV, or 510 eV in HSE06. The film is a bulk cell with no surfaces, whose plane is held at this strain from the same composition's stress-free wurtzite phase (positive is tensile). Its height is free. The cations are in one fixed quasi-random arrangement. Coordinations are Hoppe's effective ones, with their weighted bond lengths. The dopants' and vacancies' sites aren't searched again in the reversed state, so it can differ in energy. Uniform reversal is a climbing elastic band on which the columns of atoms along c are held in step. The atoms are otherwise free. A barrier is its top over the starting state. That top wasn't tested for a second unstable direction, so a lower way may lie beside it. The polarisation is half the charge that a reversal moves along c, by Berry phases. Those phases, and the images' and the reversed state's energies, are at (¼, ¼, ¼). The steepest slope is the field along c at which the band's own path would run downhill throughout. Nothing is relaxed in a field, so it only estimates the intrinsic coercive field. Real films switch by nuclei and moving walls, at lower fields. The free path holds no atoms, and its barrier depends on the cell's size. It was searched with PET-MAD, on which its way between the saddles rests. The other methods have only the saddle that is highest in the main one.", "known_errors": ["The checks against measurements give mean differences, for r²SCAN+rVV10 unless another method is named. Our marks were set beforehand. A value's is in brackets, and changes between compositions or stresses have to be within 50% of their size, with 80% going the right way.", "The polarisation, against the remanent one of AlScN, AlBN, AlYN, AlGdN, GaScN and ZnMgO films: 7% off on 15 values (mark 10%); the changes are 37% off; 6 of 6 go the right way. This met our marks.", "The steepest slope of a uniform reversal's energy against its polarisation, in stress-free cells, against alloy films' coercive fields: 4.0 times as large on 9 values (mark 50%). This missed our marks. In clamped AlScN it's 6 times. Films switch by nuclei and moving walls.", "That slope's relative changes, against those of coercive fields: the changes are 39% off; 12 of 14 go the right way. This met our marks.", "Barriers have no measured values. Other dopants weren't checked, nor the effects of vacancies.", "VASP's r²SCAN+rVV10 differs by 1% on 6 barriers (of 228 meV per formula unit on average).", "In undoped crystals, on 24 barriers (of 409 meV per formula unit on average), the differences from the RPA are 3% for r²SCAN+rVV10, 4% for r²SCAN, 8% for PBEsol, 4% for LDA and 2% for HSE06.", "The free path is searched twice, the second time harder, and the lower sound one is kept. ", "Our DFT code warns that the Berry phases' mesh is coarse, but 2×2×4 k-points changed 7 polarisations by 0.2% at most.", "Another quasi-random arrangement of the dopants changed 12 uniform barriers by 4% on average, and 19 meV per formula unit at most."], "starting_state": {"r²SCAN+rVV10": {"a_A": 3.302, "c_A": 5.224, "c_over_a": 1.582, "mean_u": 0.3889, "least_and_most_buckling_of_a_column_A": [0.35, 0.75], "volume_per_cation_site_A3": 24.66, "by_element": {"Al": {"coordination": 4.0, "bond_A": 1.903, "bader_charge_e": 2.49}, "Sc": {"coordination": 4.0, "bond_A": 2.077, "bader_charge_e": 1.87}, "Y": {"coordination": 4.0, "bond_A": 2.206, "bader_charge_e": 1.95}, "N": {"coordination": 3.6, "bond_A": 1.973, "bader_charge_e": -2.19}}, "mean_stress_in_the_plane_GPa": -6.8}, "gap_eV": {"r²SCAN+rVV10": 3.25, "HSE06": 4.11}}, "uniform_reversal": {"by the layered hexagonal structure": {"motion": "Each buckled layer flattens, and buckles the other way.", "barrier_meV_per_formula_unit": {"r²SCAN+rVV10": 328.6, "r²SCAN": 351.0, "PBEsol": 270.3, "LDA": 255.9, "HSE06": 335.4}, "polarisation_uC_per_cm2": {"r²SCAN+rVV10": 111.1, "r²SCAN": 111.9, "PBEsol": 109.0, "LDA": 109.0}, "steepest_slope_as_a_field_there_and_back_MV_per_cm": {"r²SCAN+rVV10": [46.2, 45.5], "r²SCAN": [42.8, 42.3], "PBEsol": [42.4, 42.3], "LDA": [42.0, 41.4]}, "reversed_state's_energy_meV_per_formula_unit": {"r²SCAN+rVV10": -0.6, "r²SCAN": -0.6, "PBEsol": -0.5, "LDA": -0.3}, "r²SCAN+rVV10": {"anions'_mean_travel_against_the_cations_A": 1.161, "effective_charge_of_an_anion_over_that_travel_e": -2.95, "images": {"charge_switched_uC_per_cm2": [0.0, 1.1, 4.1, 11.2, 29.2, 65.1, 110.8, 156.1, 191.8, 210.3, 217.7, 220.8, 222.1], "energy_meV_per_formula_unit": [0.0, 7.8, 33.8, 79.4, 156.4, 268.1, 327.5, 270.4, 160.6, 80.1, 32.8, 7.3, -0.6], "largest_force_left_eV_per_A": 0.03}}, "top": {"r²SCAN+rVV10": {"a_A": 3.302, "c_A": 4.656, "c_over_a": 1.41, "mean_u": 0.4998, "least_and_most_buckling_of_a_column_A": [-0.01, 0.02], "volume_per_cation_site_A3": 21.98, "by_element": {"Al": {"coordination": 3.4, "bond_A": 1.863, "bader_charge_e": 2.5}, "Sc": {"coordination": 4.4, "bond_A": 2.086, "bader_charge_e": 1.85}, "Y": {"coordination": 4.6, "bond_A": 2.221, "bader_charge_e": 1.93}, "N": {"coordination": 3.5, "bond_A": 1.962, "bader_charge_e": -2.19}}, "mean_stress_in_the_plane_GPa": -26.2}, "gap_eV": {"r²SCAN+rVV10": 1.39, "HSE06": 2.05}}}}, "lowest_free_path_found": {"search": "PET-MAD relaxed 10 paths, towards 1 reversed state. The one that was kept, by its r²SCAN+rVV10 top, began as the route by the layered hexagonal structure, taken by single columns. It has 20 high summits in PET-MAD, of which r²SCAN+rVV10 refined 1.", "barrier_meV_per_formula_unit": {"r²SCAN+rVV10": 57.8, "r²SCAN": 55.3, "PBEsol": 54.8, "LDA": 56.7, "HSE06": 53.5}, "r²SCAN+rVV10": {"barrier_eV_per_cell": 2.77, "barrier_over_the_lowest_uniform_one": 0.18, "columns_at_the_top": {"under a fifth of the way": 10, "on their way": 1, "over four fifths of the way": 13}}, "top": {"r²SCAN+rVV10": {"a_A": 3.302, "c_A": 5.284, "c_over_a": 1.6, "mean_u": 0.5201, "least_and_most_buckling_of_a_column_A": [-0.79, 0.78], "volume_per_cation_site_A3": 24.95, "by_element": {"Al": {"coordination": 3.9, "bond_A": 1.894, "bader_charge_e": 2.49}, "Sc": {"coordination": 4.0, "bond_A": 2.073, "bader_charge_e": 1.86}, "Y": {"coordination": 4.0, "bond_A": 2.221, "bader_charge_e": 1.97}, "N": {"coordination": 3.5, "bond_A": 1.965, "bader_charge_e": -2.19}}, "mean_stress_in_the_plane_GPa": -7.4}, "gap_eV": {"r²SCAN+rVV10": 3.08, "HSE06": 3.87}}}, "changes": {"from": "Al0.67Sc0.33N with Y on 16.7% of the cation sites, as a (0001) film at 0% biaxial strain", "the barrier to uniform reversal by the layered hexagonal structure, in meV per formula unit": {"r²SCAN+rVV10": 153.7, "r²SCAN": 163.2, "PBEsol": 138.2, "LDA": 132.2, "HSE06": 163.4, "methods_agree_on_the_sign": "yes"}, "the barrier on the lowest free path found, in meV per formula unit": {"r²SCAN+rVV10": 12.2, "r²SCAN": 10.4, "PBEsol": 13.9, "LDA": 16.1, "HSE06": 10.4, "methods_agree_on_the_sign": "yes"}, "the polarisation that reverses by the layered hexagonal structure, in μC/cm²": {"r²SCAN+rVV10": 21.6, "r²SCAN": 20.5, "PBEsol": 23.5, "LDA": 25.2, "methods_agree_on_the_sign": "yes"}}, "r²SCAN+rVV10_structure_at_the_top_by_the_layered_hexagonal_structure": {"cell_A": [[9.906, 0.0, 0.0], [0.0, 11.438, 0.0], [0.0, 0.0, 9.313]], "fractional_positions": {"Al": "0.9943 0.0033 0.9928; 0.1610 0.2494 0.9754; 0.9969 0.1572 0.2041; 0.9917 0.0044 0.4509; 0.9846 0.1511 0.7426; 0.1580 0.9265 0.2244; 0.0517 0.5045 0.4628; 0.9622 0.6694 0.7272; 0.1493 0.9259 0.7214; 0.3333 0.1621 0.2152; 0.5503 0.4089 0.2310; 0.5057 0.2509 0.4700; 0.3885 0.5118 0.9755; 0.4479 0.7517 0.9894; 0.4965 0.9196 0.2123; 0.4534 0.7513 0.4550; 0.4903 0.9201 0.7354; 0.8442 0.2429 0.9851; 0.6630 0.1714 0.2086; 0.8308 0.2492 0.4583; 0.6645 0.1615 0.7374; 0.8212 0.9217 0.2093; 0.7125 0.4902 0.4643; 0.8312 0.9196 0.7374", "Sc": "0.2398 0.4037 0.2201; 0.0700 0.5079 0.9812; 0.1154 0.7585 0.9693; 0.1115 0.7688 0.4764; 0.3238 0.9941 0.9758; 0.4908 0.2599 0.9758; 0.3386 0.9960 0.4691; 0.3227 0.1617 0.7291; 0.5642 0.4039 0.7073; 0.2803 0.6637 0.2251; 0.3983 0.5197 0.4655; 0.2817 0.6697 0.7185; 0.6599 0.0089 0.9763; 0.8980 0.3989 0.2243; 0.7755 0.7627 0.9715; 0.6009 0.6525 0.2175", "Y": "0.1509 0.2432 0.4681; 0.2366 0.4130 0.7227; 0.9435 0.6608 0.2243; 0.6752 0.0086 0.4726; 0.9134 0.3978 0.7149; 0.7329 0.5030 0.9712; 0.7753 0.7458 0.4811; 0.6020 0.6591 0.7260", "N": "0.9892 0.9995 0.2143; 0.1625 0.2343 0.2158; 0.9665 0.1531 0.4664; 0.2150 0.4272 0.4648; 0.9886 0.9979 0.7293; 0.1323 0.2446 0.7294; 0.0030 0.1604 0.9812; 0.2431 0.4011 0.9793; 0.0755 0.5057 0.2147; 0.1168 0.7714 0.2230; 0.9586 0.6429 0.4791; 0.1533 0.9400 0.4608; 0.0755 0.5352 0.7284; 0.1084 0.7720 0.7219; 0.9395 0.6542 0.9713; 0.1477 0.9244 0.9842; 0.3314 0.0024 0.2219; 0.4927 0.2531 0.2167; 0.3517 0.1701 0.4764; 0.5546 0.4027 0.4694; 0.3209 0.9903 0.7241; 0.5047 0.2376 0.7280; 0.3172 0.1645 0.9675; 0.5406 0.4238 0.9687; 0.4097 0.5146 0.2251; 0.4433 0.7678 0.2120; 0.2893 0.6806 0.4686; 0.5052 0.8972 0.4721; 0.4147 0.5248 0.7169; 0.4366 0.7725 0.7324; 0.2895 0.6551 0.9762; 0.4989 0.9050 0.9754; 0.6566 0.0085 0.2167; 0.8347 0.2344 0.2092; 0.6679 0.1898 0.4580; 0.8925 0.4030 0.4599; 0.6599 0.9992 0.7323; 0.8256 0.2274 0.7345; 0.6738 0.1823 0.9865; 0.9163 0.3922 0.9788; 0.7183 0.4909 0.2340; 0.7605 0.7687 0.2172; 0.5886 0.6370 0.4606; 0.8560 0.9095 0.4636; 0.7343 0.5013 0.6999; 0.8017 0.7615 0.7346; 0.6011 0.6623 0.9797; 0.8366 0.9282 0.9830"}}, "run_times": ["one route's r²SCAN+rVV10 relaxations and elastic bands in our DFT code, with starts and steps from PET-MAD (96 atoms): 1,376 s on 8 vCPUs (AMD EPYC 9755).", "a search for paths with PET-MAD, and its r²SCAN+rVV10 saddles in our DFT code, 2 runs (96 atoms): 2,503 to 6,853 s each on 16 vCPUs (AMD EPYC 9755).", "r²SCAN+rVV10 single points in our DFT code, with a search for lower electronic states and Bader charges (96 atoms): 561 s on 8 vCPUs (AMD EPYC 9755).", "the phases, bands and saddle relaxed again in r²SCAN, in our DFT code, with steps from PET-MAD (96 atoms): 699 s on 8 vCPUs (AMD EPYC 9755).", "r²SCAN single points in our DFT code, with a search for lower electronic states (96 atoms): 255 s on 8 vCPUs (AMD EPYC 9755).", "the phases, bands and saddle relaxed again in PBEsol, in our DFT code, with steps from PET-MAD (96 atoms): 600 s on 8 vCPUs (AMD EPYC 9755).", "PBEsol single points in our DFT code, with a search for lower electronic states (96 atoms): 44 s on 8 vCPUs (AMD EPYC 9755).", "the phases, bands and saddle relaxed again in LDA, in our DFT code, with steps from PET-MAD (96 atoms): 631 s on 8 vCPUs (AMD EPYC 9755).", "LDA single points in our DFT code, with a search for lower electronic states (96 atoms): 35 s on 8 vCPUs (AMD EPYC 9755).", "HSE06 single points in our DFT code, with a search for lower electronic states (96 atoms): 38 s on one H100.", "r²SCAN+rVV10 single points in our DFT code, with a search for lower electronic states and Berry phases (96 atoms): 451 s on 8 vCPUs (AMD EPYC 9755).", "r²SCAN single points in our DFT code, with a search for lower electronic states and Berry phases (96 atoms): 629 s on 8 vCPUs (AMD EPYC 9755).", "PBEsol single points in our DFT code, with a search for lower electronic states and Berry phases (96 atoms): 117 s on 8 vCPUs (AMD EPYC 9755).", "LDA single points in our DFT code, with a search for lower electronic states and Berry phases (96 atoms): 117 s on 8 vCPUs (AMD EPYC 9755)."]}